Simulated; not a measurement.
{"formula": "MnSeO4", "space_group": "Cmcm", "property": "band gap", "method": {"name": "HSE06, without phonons or spin–orbit coupling", "program": "dft", "known_error": "In our tests on eight chalcogenides of divalent manganese, HSE06 missed the measured gap by 0.3 eV on average, and was about 1 eV too narrow in the one oxide."}, "notes": ["Excitations within a partly filled d shell can absorb light far below this gap.", "Coordinates of k are in the reciprocal axes of the conventional cell.", "The remaining notes are on the crystal's structure and ground state.", "r²SCAN+U can choose the wrong magnetic order, or give one to a crystal that really has none."], "values": {"band_gap_eV": 3.66, "gap_type": "indirect", "valence_top_at": "zone-boundary point k = (0.5, 0.5, 0.5)", "conduction_bottom_at": "Γ", "least_direct_gap_eV": 3.94, "least_direct_gap_at": "Γ", "sizes_of_the_largest_moments_within_atomic_spheres_μB": {"Mn": 4.23}}, "measured": ["Measured: ordered moment 4.76 μB (α, NiSO4 type, for Mn, 5 K, neutron diffraction)."], "structure": {"cell": {"a": 5.565, "b": 8.361, "c": 6.816}, "sites": [["Mn", "4a", 0, 0, 0], ["Se", "4c", 0, 0.3539, 0.25], ["O", "8f", 0, 0.2485, 0.0489], ["O", "8g", 0.2436, 0.4706, 0.25]], "relaxed_in": "r²SCAN+U (U = 1.7 eV on Mn)", "starting_structure": "a calculated one from the Materials Project"}, "ground_state": {"method": "r²SCAN+U", "program": "dft", "energy_above_hull_meV_per_atom": 60, "band_gap_eV": 2.56, "magnetic_order": "antiferromagnetic"}, "run_times": {"this_property": ["HSE06 single point with band energies (12 atoms, 48 k-points, bands at 3 k-points, spin-polarised): 33 s on 16 vCPUs (AMD EPYC)."]}}